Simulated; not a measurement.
{"formula": "CaAg2AlS4", "space_group": "I-42m", "property": "plasma frequency and Fermi velocity", "method": {"name": "r²SCAN", "program": "The DFT code and BoltzTraP2 26.3.1", "known_error": "In our tests on 28 metals, its plasma frequencies missed the measured ones by 13% in the median and were mostly too high, most of all in the magnets Fe and FeSn, at 1.7 and 2.6 times the measured."}, "notes": ["BoltzTraP2 interpolated the bands from 126 irreducible k-points. The sums over the Fermi surface are at 300 K, without spin–orbit coupling. The plasma frequency is Drude's, unscreened. All electrons are taken to have one mean free path λ, which isn't calculated. Correlations that make electrons heavier are left out."], "values": {"plasma_frequency_eV": 2.47, "rms_fermi_velocity_1e5_m_per_s": 3.37, "resistivity_times_mean_free_path_1e-16_ohm_m2": 31.8, "lowest_plasma_frequency_eV": 1.33, "highest_plasma_frequency_eV": 2.88, "resistivity_times_mean_free_path_along_best_axis_1e-16_ohm_m2": 24.6, "resistivity_times_mean_free_path_along_worst_axis_1e-16_ohm_m2": 75.5}, "structure": {"cell": {"a": 6.838, "c": 7.127}, "sites": [["Ag", "4d", 0, 0.5, 0.25], ["Ca", "2a", 0, 0, 0], ["Al", "2b", 0, 0, 0.5], ["S", "8i", 0.1896, 0.1896, 0.3146]], "relaxed_in": "r²SCAN", "starting_structure": "a calculated one from the Alexandria database"}, "ground_state": {"method": "r²SCAN", "program": "dft", "energy_above_hull_meV_per_atom": 70, "magnetic_order": "none"}, "notes_on_the_results": {"notes": ["The plasma frequency is 2.88 eV in the ab plane and 1.33 along c, with a root mean square of 2.47. On their own k-mesh, these sums have 0.43 states per eV and atom at the Fermi level.", "The resistivity times λ is 24.6 × 10⁻¹⁶ Ω m² in the ab plane and 75.5 along c, with a harmonic mean of 31.8."]}, "run_times": {"this_property": ["r²SCAN single point with band energies, 2 runs (8 atoms, 256 k-points): 21 s (bands at 59 k-points) and 31 s (bands at 126 k-points) on 4 vCPUs (AMD EPYC).", "r²SCAN single point with band energies (8 atoms, 256 k-points, bands at 320 k-points): 15 s on 16 vCPUs (AMD EPYC).", "BoltzTraP2, band interpolation and Boltzmann transport, 2 runs (8 atoms, 2 bands): 4 s (59 irreducible k-points) and 4 s (126 irreducible k-points) on 4 vCPUs (AMD EPYC).", "Together these used 8.0 vCPU-minutes."]}}